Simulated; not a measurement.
{"material": "amorphous Hf₆₀La₃₃Sc₇ oxide", "family": "amorphous high-κ oxides", "design": {"base": "Hf", "second": "La", "second_percent": 33, "third": "Sc", "third_percent": 7, "fourth": null, "fourth_percent": 0, "nitrogen": 0}, "nominal_atomic_percent": {"Hf": 21.43, "La": 11.79, "O": 64.29, "Sc": 2.5}, "method": "One cell of this glass, which learned potentials quenched from the melt and DFT then relaxed. One cell's values scatter about the glass's. Springs kept the hot anions from pairing. So fast a quench leaves more disorder than a real glass has, and the composition may really crystallise or unmix. VASP then calculated the cells in r²SCAN+rVV10 at one k-point, without spin. A cell counts as relaxed if no force is over 0.15 eV/Å. A learned potential proposes how the ions follow a strain or a field, and directions in which it slides are pinned. That can leave one cell's modulus a fifth too high. The moduli are Voigt's averages, an upper bound. Neighbours are counted within 1.32 times the cation's usual distance to its three nearest anions, and their means are over the cations. The mean bond length averages each kind of bond's median. The formation energy is from the elements' crystals and molecules, whose runs had their own cutoff and k-meshes, with no correction. The electrons' responses are plain r²SCAN's. The spectrum is of independent electrons on a finer mesh, with the empty bands raised by HSE06's shift. Tauc's line is fitted where α is 30,000 to 200,000 per cm, and no gap is given where it ends well below the cells' lowest transitions. The index is at 633 nm, from ε∞ in a finite field, with that spectrum's dispersion.", "check_against_measurements": {"summary": "Against measurements on dense films and bulk glasses of oxides and oxynitrides, this method's mean error, and its root-mean-square error in a change, were: density 1% low and 5% (45 cases); Young's modulus 18% low and 21% (29 cases); index 1% high and 3% (34 cases); dielectric constant κ 3% low and 37% (76 cases); Tauc gap 13% low and 23% (31 cases, and 1 with no value). Over amorphous materials of all sorts, they were 1% high and 2% for 50 bond lengths, and 1% high and 13% for 53 coordination numbers. No formation energy or thermal conductivity was compared.", "properties": {"density": {"bar": "met", "least_change_taken_as_resolved": "12%"}, "Young's modulus": {"bar": "missed, with an error in a change of 21% (23% among films), against a bar of 11% and 64% for predicting no change", "least_change_taken_as_resolved": "26%"}, "refractive index": {"bar": "missed, with an error in a change of 4.1% among films, against a bar of 3.5% and 19% for predicting no change", "least_change_taken_as_resolved": "7%"}, "dielectric constant κ": {"bar": "missed, with an error in a change of 37% (45% among films), against a bar of 15% and 90% for predicting no change", "least_change_taken_as_resolved": "57%"}, "Tauc gap": {"bar": "missed, with an error in a change of 23%, against a bar of 9% and 39% for predicting no change", "least_change_taken_as_resolved": "26%"}, "mean bond length": {"bar": "missed, with an error in a change of 2.7% among films, against a bar of 2% and 22% for predicting no change", "least_change_taken_as_resolved": "4%"}, "mean coordination number": {"bar": "missed, with an error in a change of 13% (15% among films), against a bar of 10% and 69% for predicting no change", "least_change_taken_as_resolved": "17%"}}}, "known_limit": "In the comparison with measurements, five of nine films with much La or Zr had a calculated κ of 1.6 to 1.8 times the measured one, though two of LaLuO₃ had a third too little. So a rise in κ that comes from adding either may not be real.", "atoms_in_the_cell": {"Hf": 21, "La": 11, "O": 63, "Sc": 3}, "density_g_per_cm3": 7.62, "youngs_modulus_gpa": 87.252, "mean_coordination": 6.114, "mean_bond_length_angstrom": 2.218, "formation_energy_ev_per_atom": -3.722, "static_dielectric_constant": 21.99, "refractive_index": 2.04, "tauc_gap_ev": 5.309, "bulk_modulus_gpa": 85.336, "shear_modulus_gpa": 32.812, "electronic_dielectric_constant": 4.04, "hse06_gap_between_levels_at_gamma_ev": 4.762, "failures": [], "structure_from_the_learned_potential": {"cubic_cell_side_angstrom": 11.22, "positions_angstrom": {"Hf": [[1.184, 10.688, 6.307], [10.613, 4.406, 10.829], [3.733, 1.461, 8.547], [1.976, 4.236, 8.585], [7.152, 0.339, 7.407], [1.65, 7.334, 7.581], [4.729, 3.053, 11.211], [2.232, 11.1, 2.48], [4.586, 8.451, 1.419], [7.046, 9.754, 10.883], [5.766, 0.656, 2.304], [6.35, 9.258, 4.65], [3.056, 9.749, 10.256], [0.741, 7.834, 0.966], [0.653, 8.06, 3.971], [9.637, 7.394, 9.527], [1.299, 1.623, 10.832], [3.779, 6.516, 10.144], [8.388, 2.499, 4.357], [4.04, 7.506, 5.156], [0.277, 4.601, 5.068]], "La": [[7.917, 2.261, 10.598], [5.447, 8.611, 7.97], [9.944, 2.529, 7.705], [6.017, 4.083, 7.741], [5.897, 4.685, 3.208], [2.299, 4.783, 2.249], [4.121, 1.276, 5.19], [9.313, 5.822, 2.492], [9.577, 10.201, 2.524], [9.297, 8.366, 6.173], [10.404, 10.644, 9.34]], "O": [[5.935, 11.151, 4.224], [4.756, 6.517, 0.753], [1.402, 5.11, 6.748], [5.567, 6.304, 9.246], [1.766, 7.033, 2.642], [8.688, 10.718, 0.315], [7.23, 6.184, 1.834], [1.735, 2.235, 8.936], [7.781, 7.957, 10.578], [3.668, 6.435, 6.849], [6.105, 7.376, 5.592], [10.536, 1.852, 10.348], [8.008, 3.533, 8.568], [1.339, 10.807, 10.462], [3.22, 8.176, 8.86], [3.883, 5.774, 4.076], [7.995, 1.706, 6.117], [8.589, 0.846, 8.701], [0.9, 1.076, 1.672], [2.636, 0.727, 6.886], [3.35, 1.568, 10.754], [2.078, 11.063, 4.433], [6.21, 9.89, 1.597], [5.371, 1.181, 7.152], [7.275, 9.812, 6.442], [3.995, 10.75, 8.921], [0.168, 5.959, 0.625], [4.246, 3.687, 1.839], [10.348, 7.922, 2.357], [10.781, 7.024, 7.874], [9.013, 5.664, 10.426], [3.429, 10.112, 1.146], [3.447, 4.468, 10.221], [6.463, 4.114, 11.193], [9.592, 1.372, 3.192], [11.178, 4.264, 3.066], [1.983, 7.93, 5.485], [4.52, 9.354, 5.957], [2.637, 7.907, 0.184], [6.779, 2.208, 3.132], [10.926, 0.393, 7.16], [10.835, 8.494, 10.617], [8.142, 4.434, 4.026], [5.168, 3.676, 5.382], [0.921, 9.524, 2.339], [1.086, 9.289, 7.718], [10.754, 6.524, 4.73], [9.405, 3.561, 1.007], [11.178, 4.204, 8.959], [9.025, 8.918, 8.39], [6.019, 1.392, 0.472], [1.888, 6.155, 9.246], [0.989, 3.431, 0.584], [3.528, 3.457, 7.493], [5.363, 2.537, 9.292], [2.042, 3.76, 4.512], [3.907, 1.045, 2.753], [6.632, 10.412, 9.072], [8.231, 9.026, 4.002], [10.928, 9.554, 5.002], [10.18, 3.263, 5.497], [4.809, 8.416, 3.4], [5.057, 8.859, 10.659]], "Sc": [[3.408, 4.605, 5.74], [6.862, 6.063, 11.104], [10.781, 2.578, 2.084]]}}, "structure_relaxed_by_dft": {"cubic_cell_side_angstrom": 11.184, "positions_angstrom": {"Hf": [[1.162, 10.642, 6.29], [10.595, 4.376, 10.822], [3.72, 1.449, 8.509], [1.988, 4.226, 8.543], [7.113, 0.355, 7.397], [1.65, 7.315, 7.553], [4.704, 3.012, 11.174], [2.218, 11.057, 2.466], [4.54, 8.379, 1.424], [6.997, 9.723, 10.855], [5.756, 0.62, 2.298], [6.331, 9.242, 4.63], [3.039, 9.708, 10.211], [0.741, 7.828, 0.943], [0.659, 8.055, 3.947], [9.586, 7.35, 9.474], [1.288, 1.612, 10.791], [3.78, 6.475, 10.101], [8.334, 2.513, 4.369], [4.028, 7.498, 5.142], [0.287, 4.592, 5.036]], "La": [[7.899, 2.224, 10.621], [5.46, 8.559, 7.941], [9.925, 2.552, 7.7], [6.053, 3.971, 7.636], [5.872, 4.647, 3.076], [2.293, 4.815, 2.201], [4.086, 1.281, 5.16], [9.276, 5.826, 2.471], [9.536, 10.184, 2.528], [9.248, 8.312, 6.134], [10.353, 10.6, 9.298]], "O": [[5.948, 11.148, 4.232], [4.672, 6.437, 0.784], [1.408, 5.095, 6.709], [5.582, 6.238, 9.225], [1.842, 7.095, 2.633], [8.648, 10.711, 0.296], [7.185, 6.255, 1.816], [1.727, 2.235, 8.892], [7.731, 7.935, 10.488], [3.664, 6.41, 6.82], [6.11, 7.389, 5.634], [10.508, 1.886, 10.273], [8.047, 3.596, 8.647], [1.313, 10.761, 10.445], [3.234, 8.137, 8.814], [3.902, 5.77, 4.043], [7.879, 1.832, 6.163], [8.552, 0.875, 8.675], [0.892, 1.075, 1.671], [2.608, 0.729, 6.864], [3.332, 1.532, 10.694], [2.052, 10.991, 4.415], [6.192, 9.831, 1.613], [5.338, 1.205, 7.128], [7.275, 9.824, 6.401], [3.983, 10.699, 8.871], [0.23, 5.926, 0.653], [4.159, 3.598, 1.829], [10.335, 7.885, 2.343], [10.74, 6.991, 7.824], [8.996, 5.676, 10.52], [3.398, 10.05, 1.139], [3.429, 4.422, 10.192], [6.437, 4.068, 0.146], [9.556, 1.359, 3.233], [11.146, 4.279, 3.046], [1.983, 7.938, 5.483], [4.504, 9.352, 5.934], [2.626, 7.872, 0.15], [6.779, 2.195, 3.071], [10.87, 0.399, 7.138], [10.785, 8.44, 10.557], [8.093, 4.437, 4.003], [5.156, 3.632, 5.303], [0.884, 9.513, 2.306], [1.076, 9.272, 7.737], [10.727, 6.512, 4.706], [9.383, 3.511, 1.034], [11.159, 4.235, 8.95], [8.965, 8.877, 8.349], [5.967, 1.32, 0.448], [1.899, 6.136, 9.206], [0.99, 3.405, 0.599], [3.544, 3.438, 7.45], [5.385, 2.524, 9.269], [2.051, 3.748, 4.472], [3.895, 1.007, 2.744], [6.592, 10.406, 9.049], [8.207, 8.976, 3.971], [10.879, 9.528, 4.989], [10.141, 3.259, 5.468], [4.79, 8.408, 3.403], [5.037, 8.8, 10.636]], "Sc": [[3.423, 4.592, 5.688], [6.878, 6.011, 11.046], [10.757, 2.562, 2.133]]}}, "run_times": ["melt and quench on the learned potential PET-MAD-S 1.6 (with VASP's single points, to correct its pressure), 6 runs (98 to 101 atoms): 8,940 to 13,929 s each on 4 vCPUs (AMD EPYC).", "r²SCAN+rVV10 relaxation in VASP, 6 runs (98 to 101 atoms): 363 to 12,028 s each on 16 vCPUs (AMD EPYC, Intel Xeon).", "r²SCAN response to a field in VASP, 4 runs (98 to 101 atoms): 2,256 to 3,784 s each on 16 vCPUs (AMD EPYC, Intel Xeon).", "r²SCAN+rVV10 force constants in VASP, 4 runs (98 to 101 atoms): 871 to 2,076 s each on 16 vCPUs (AMD EPYC, Intel Xeon).", "r²SCAN+rVV10 elastic constants in VASP, 6 runs (98 to 101 atoms): 1,304 to 4,141 s each on 16 vCPUs (AMD EPYC, Intel Xeon).", "HSE06 levels in VASP, 4 runs (98 to 101 atoms): 256 to 661 s each on 16 vCPUs (AMD EPYC, Intel Xeon).", "r²SCAN optical spectrum in VASP, 4 runs (98 to 101 atoms): 968 to 1,320 s each on 16 vCPUs (AMD EPYC)."]}